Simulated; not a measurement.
{"formula": "CsLaMgI6", "space_group": "P312", "property": "orbital make-up of the electronic states", "method": {"name": "r²SCAN+rVV10, with Löwdin's projections of the states", "program": "our DFT code", "known_error": "In our tests on 61 crystals, our DFT code and VASP agreed within 0.05 eV on a centre and 1 point on a share nine times in ten, but another choice of orbitals often changes a share by 10 to 60% of itself, and typically moves a centre by 0.1 eV, or by 0.3 for an early metal's d and 0.7 for a metal's p."}, "notes": ["Our DFT code projects the states on free atoms' orbitals, made orthogonal by Löwdin's method, and our own script averages over energy, so counts and shares are approximate.", "A shell's centre is the mean energy of the middle 80% of its filled states, over all its element's atoms, and its marks are the means around their 10% and 90% points. Its count includes its share of the bonds, so a formally empty shell has one too.", "Energies are from the valence-band top, and states are counted down to −12 eV, or −17 for Cs 5p, La 5d and I 5p. A shell may have gaps between its marks, so its centre is a mean and needn't be a level. Weight in a distant band can pull a mark far out, and the centre too.", "The shares of the highest filled and the lowest empty state are means over any states that are degenerate with them. Those within 0.3 eV can differ, since a flatter band nearby can outweigh that state.", "The rest of the states lies in shells that aren't named, such as most elements' outer s, or in no orbital, as between the atoms. Most metals' empty p shells aren't projected on, so their neighbours' counts and shares take in part of that weight.", "The empty d shell of Cs isn't projected on, so the other atoms' shares take in part of that weight.", "The d shell of La is wide enough to take in part of the neighbours' states, so its weight in the filled states can be too high.", "The f shell of La is empty in the free atom, so its count is mixed in from other states, and its weight in the filled states depends much on the projection.", "r²SCAN puts the empty f levels of La too low, so their share of the lowest empty states can be too high.", "These states are calculated without spin–orbit coupling, which would split Cs 5p and I 5p.", "The remaining notes are on the crystal's structure and ground state.", "The gap of a halide in r²SCAN+rVV10 is typically 25 to 35% too narrow, by our tests.", "With spin–orbit coupling a gap in r²SCAN+rVV10 is usually too narrow, so it needn't be nearer the real one than the gap without."], "structure": {"cell": {"a": 7.886, "c": 8.25}, "sites": [["Cs", "1a", 0, 0, 0], ["La", "1d", "1/3", "2/3", 0.5], ["Mg", "1f", "2/3", "1/3", 0.5], ["I", "6l", 0.3814, 0.0222, 0.7132]], "relaxed_in": "r²SCAN+rVV10", "starting_structure": "a calculated one from the Alexandria database"}, "values": {"filled_shells": {"Cs 5p": {"electrons_per_atom": 6.0, "centre_eV": -6.98, "lower_mark_eV": -7.0, "upper_mark_eV": -7.0}, "La 5d": {"electrons_per_atom": 1.7, "centre_eV": null, "lower_mark_eV": null, "upper_mark_eV": -0.5}, "La 4f": {"electrons_per_atom": 0.2, "centre_eV": -0.5, "lower_mark_eV": -2.6, "upper_mark_eV": -0.1}, "I 5p": {"electrons_per_atom": 5.5, "centre_eV": -0.93, "lower_mark_eV": -2.1, "upper_mark_eV": -0.1}}, "shares_within_0.3_eV_of_the_valence_band_top_percent": {"I 5p": 96, "La 5d": 1, "La 4f": 1, "the rest": 1}, "shares_within_0.3_eV_of_the_conduction_band_bottom_percent": {"La 4f": 93, "La 5d": 3, "I 5p": 1, "the rest": 2}, "shares_of_the_highest_filled_state_percent": {"I 5p": 97, "La 4f": 2, "the rest": 1}, "shares_of_the_lowest_empty_state_percent": {"La 4f": 52, "La 5d": 29, "I 5p": 1, "the rest": 18}}, "ground_state": {"method": "r²SCAN+rVV10", "program": "our DFT code", "energy_above_hull_meV_per_atom": 77, "magnetic_order": "none"}, "notes_on_the_results": {"notes": ["Part of La 5d lies far down, among the s bands, which pull its lower mark down to −9.8 eV, and can pull its centre too, which comes out at −2.06 eV, so neither is given as a value.", "The highest energy at which Cs 5p holds most of the states is −6.96 eV, and the next band begins 4.05 eV above that."]}, "run_times": {"this_property": ["Our DFT code, r²SCAN+rVV10 single point with density of states (9 atoms, 48 k-points, 448-point k-mesh for the density of states): 17 s on 16 vCPUs (AMD EPYC)."]}}